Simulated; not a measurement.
{"formula": "LaPdCrO6", "space_group": "P-31c", "property": "band gap", "method": {"name": "HSE06, without phonons or spin–orbit coupling", "program": "dft", "known_error": "In our tests on 44 magnetic insulators of 3d metals, HSE06 missed the measured gap, mostly an edge of absorption, by 0.7 eV on average, and was usually too wide."}, "notes": ["The least direct gap is taken within one spin.", "HSE06's band edges were sought on its k-mesh, at points where the ground state's bands lie at or near their edges, and where its own levels pointed to a narrower gap. So a place that symmetry doesn't fix is usually taken from those bands, and is only rough.", "HSE06 can hold up moments and open a false gap in a compound that is really a metal, as many with one d electron or a mixed valence are.", "Coordinates of k are in the reciprocal axes of the conventional cell.", "The remaining notes are on the crystal's structure and ground state.", "r²SCAN can choose the wrong magnetic order, or give one to a crystal that really has none."], "caution": "The crystal's structure or ground state is in some doubt; see the notes after the results.", "structure": {"cell": {"a": 5.095, "c": 10.239}, "sites": [["La", "2b", 0, 0, 0], ["Pd", "2c", "1/3", "2/3", 0.25], ["Cr", "2d", "2/3", "1/3", 0.25], ["O", "12i", 0.0166, 0.3865, 0.6462]], "relaxed_in": "r²SCAN", "starting_structure": "a calculated one from the Open Quantum Materials Database"}, "values": {"band_gap_eV": 1.82, "gap_type": "indirect", "valence_top_at": "near k = (0.25, 0.25, 0.5)", "conduction_bottom_at": "Γ", "least_direct_gap_eV": 1.99, "least_direct_gap_at": "M"}, "ground_state": {"method": "r²SCAN", "program": "dft", "energy_above_hull_meV_per_atom": 135, "band_gap_eV": 0.39, "magnetic_order": "ferromagnetic", "kind_of_order_is_decided_in_this_method": false}, "notes_on_the_results": {"notes": ["Both edges belong to the majority spin.", "The remaining notes are on the crystal's structure and ground state.", "The magnetic order is undecided, since the lowest states are too close to rank with confidence.", "The gap depends on the order: in r²SCAN and on the same k-points, another state, with opposed spins and no net moment, has a gap that is 0.12 eV wider."]}, "run_times": {"this_property": ["HSE06 single point with band energies (18 atoms, 32 k-points, bands at 1 k-point, spin-polarised): 31 s on 16 vCPUs (AMD EPYC)."]}}